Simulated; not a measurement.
{"material": "amorphous Hf₅₉La₃₆Mg₅ oxide", "family": "amorphous high-κ oxides", "design": {"base": "Hf", "second": "Mg", "second_percent": 5, "third": "La", "third_percent": 36, "fourth": null, "fourth_percent": 0, "nitrogen": 0}, "nominal_atomic_percent": {"Hf": 21.3, "La": 13.0, "Mg": 1.81, "O": 63.9}, "method": "One cell of this glass, which learned potentials quenched from the melt and DFT then relaxed. One cell's values scatter about the glass's. Springs kept the hot anions from pairing. So fast a quench leaves more disorder than a real glass has, and the composition may really crystallise or unmix. VASP then calculated the cells in r²SCAN+rVV10 at one k-point, without spin. A cell counts as relaxed if no force is over 0.15 eV/Å. A learned potential proposes how the ions follow a strain or a field, and directions in which it slides are pinned. That can leave one cell's modulus a fifth too high. The moduli are Voigt's averages, an upper bound. Neighbours are counted within 1.32 times the cation's usual distance to its three nearest anions, and their means are over the cations. The mean bond length averages each kind of bond's median. The formation energy is from the elements' crystals and molecules, whose runs had their own cutoff and k-meshes, with no correction. The electrons' responses are plain r²SCAN's. The spectrum is of independent electrons on a finer mesh, with the empty bands raised by HSE06's shift. Tauc's line is fitted where α is 30,000 to 200,000 per cm, and no gap is given where it ends well below the cells' lowest transitions. The index is at 633 nm, from ε∞ in a finite field, with that spectrum's dispersion.", "check_against_measurements": {"summary": "Against measurements on dense films and bulk glasses of oxides and oxynitrides, this method's mean error, and its root-mean-square error in a change, were: density 1% low and 5% (45 cases); Young's modulus 18% low and 21% (29 cases); index 1% high and 3% (34 cases); dielectric constant κ 3% low and 37% (76 cases); Tauc gap 13% low and 23% (31 cases, and 1 with no value). Over amorphous materials of all sorts, they were 1% high and 2% for 50 bond lengths, and 1% high and 13% for 53 coordination numbers. No formation energy or thermal conductivity was compared.", "properties": {"density": {"bar": "met", "least_change_taken_as_resolved": "12%"}, "Young's modulus": {"bar": "missed, with an error in a change of 21% (23% among films), against a bar of 11% and 64% for predicting no change", "least_change_taken_as_resolved": "26%"}, "refractive index": {"bar": "missed, with an error in a change of 4.1% among films, against a bar of 3.5% and 19% for predicting no change", "least_change_taken_as_resolved": "7%"}, "dielectric constant κ": {"bar": "missed, with an error in a change of 37% (45% among films), against a bar of 15% and 90% for predicting no change", "least_change_taken_as_resolved": "57%"}, "Tauc gap": {"bar": "missed, with an error in a change of 23%, against a bar of 9% and 39% for predicting no change", "least_change_taken_as_resolved": "26%"}, "mean bond length": {"bar": "missed, with an error in a change of 2.7% among films, against a bar of 2% and 22% for predicting no change", "least_change_taken_as_resolved": "4%"}, "mean coordination number": {"bar": "missed, with an error in a change of 13% (15% among films), against a bar of 10% and 69% for predicting no change", "least_change_taken_as_resolved": "17%"}}}, "known_limit": "In the comparison with measurements, five of nine films with much La or Zr had a calculated κ of 1.6 to 1.8 times the measured one, though two of LaLuO₃ had a third too little. So a rise in κ that comes from adding either may not be real.", "atoms_in_the_cell": {"Hf": 21, "La": 12, "Mg": 2, "O": 62}, "density_g_per_cm3": 7.995, "youngs_modulus_gpa": 117.367, "mean_coordination": 6.514, "mean_bond_length_angstrom": 2.26, "formation_energy_ev_per_atom": -3.729, "static_dielectric_constant": 21.651, "refractive_index": 2.058, "tauc_gap_ev": 5.521, "bulk_modulus_gpa": 115.99, "shear_modulus_gpa": 44.078, "electronic_dielectric_constant": 4.115, "hse06_gap_between_levels_at_gamma_ev": 5.531, "failures": [], "structure_from_the_learned_potential": {"cubic_cell_side_angstrom": 11.05, "positions_angstrom": {"Hf": [[2.612, 2.669, 4.945], [7.95, 11.002, 2.368], [8.389, 4.741, 3.075], [7.645, 2.454, 10.908], [7.548, 7.808, 1.766], [5.016, 8.123, 3.544], [2.848, 10.68, 9.294], [2.236, 6.797, 5.096], [4.115, 7.187, 8.341], [2.482, 5.52, 10.418], [5.707, 2.846, 2.505], [2.042, 4.57, 7.257], [2.85, 8.578, 0.673], [0.397, 2.777, 9.902], [10.847, 6.767, 8.308], [8.708, 0.64, 7.978], [3.442, 2.488, 0.291], [3.663, 10.327, 6.252], [10.073, 6.331, 5.162], [0.426, 9.614, 6.309], [5.127, 4.975, 5.23]], "La": [[7.301, 8.1, 6.438], [10.613, 9.591, 10.462], [6.406, 9.947, 9.905], [10.073, 1.437, 4.699], [6.503, 0.579, 5.431], [5.08, 2.858, 8.272], [5.871, 5.727, 10.921], [9.663, 5.255, 11.041], [10.63, 8.916, 3.126], [2.266, 0.209, 2.694], [1.591, 4.901, 2.481], [8.576, 4.0, 7.485]], "Mg": [[0.699, 1.249, 7.591], [10.757, 2.429, 1.721]], "O": [[6.292, 4.295, 6.664], [9.265, 4.486, 4.977], [6.48, 1.216, 3.213], [3.883, 1.393, 9.74], [4.102, 10.008, 10.827], [7.91, 5.827, 1.383], [3.559, 9.126, 2.555], [5.657, 7.04, 1.984], [9.746, 0.919, 2.391], [3.876, 9.239, 8.087], [4.76, 0.707, 7.121], [4.021, 1.67, 1.941], [4.266, 3.43, 3.96], [10.128, 2.161, 8.413], [1.917, 6.757, 0.952], [1.107, 0.852, 9.499], [11.002, 8.747, 8.037], [8.239, 1.888, 6.31], [3.666, 6.527, 3.812], [8.463, 10.782, 4.344], [3.706, 3.593, 6.546], [1.206, 2.369, 3.497], [1.799, 9.187, 10.063], [2.041, 4.689, 4.894], [8.975, 9.318, 1.536], [7.201, 0.574, 0.541], [0.83, 4.522, 0.087], [7.728, 3.175, 1.855], [1.114, 9.573, 1.483], [10.239, 7.271, 10.139], [10.125, 8.387, 5.424], [5.979, 6.83, 5.012], [9.148, 6.454, 7.049], [0.677, 6.078, 6.449], [5.183, 9.429, 5.256], [3.878, 7.242, 10.406], [3.549, 6.164, 6.603], [7.26, 1.81, 8.962], [0.614, 6.76, 3.822], [8.818, 6.833, 3.551], [7.065, 8.021, 10.918], [10.337, 0.16, 6.745], [1.486, 2.109, 0.721], [8.767, 10.516, 9.573], [1.209, 2.784, 6.51], [2.235, 8.739, 5.634], [1.86, 6.352, 8.644], [3.497, 4.457, 0.802], [3.237, 0.71, 4.821], [2.177, 3.624, 9.114], [0.526, 10.597, 4.394], [4.315, 5.156, 9.143], [9.739, 2.682, 11.046], [10.6, 4.72, 8.774], [6.034, 7.459, 8.244], [5.643, 3.089, 0.343], [7.361, 10.284, 7.28], [7.67, 4.355, 9.896], [6.497, 4.369, 3.758], [10.265, 4.295, 2.342], [1.942, 10.823, 7.283], [6.667, 9.287, 2.853]]}}, "structure_relaxed_by_dft": {"cubic_cell_side_angstrom": 11.027, "positions_angstrom": {"Hf": [[2.62, 2.651, 4.934], [7.936, 11.024, 2.332], [8.357, 4.8, 3.058], [7.631, 2.482, 10.845], [7.481, 7.873, 1.717], [5.008, 8.096, 3.558], [2.765, 10.609, 9.326], [2.24, 6.787, 5.103], [4.042, 7.187, 8.344], [2.503, 5.461, 10.417], [5.692, 2.896, 2.453], [2.019, 4.543, 7.241], [2.786, 8.513, 0.725], [0.404, 2.751, 9.879], [10.84, 6.745, 8.306], [8.698, 0.632, 7.942], [3.483, 2.435, 0.25], [3.679, 10.321, 6.266], [10.074, 6.303, 5.151], [0.446, 9.588, 6.31], [5.1, 4.964, 5.203]], "La": [[7.283, 8.01, 6.497], [10.544, 9.549, 10.461], [6.3, 10.069, 9.837], [10.072, 1.453, 4.679], [6.535, 0.485, 5.369], [5.073, 2.853, 8.237], [5.913, 5.802, 10.784], [9.672, 5.211, 0.008], [10.542, 8.928, 3.165], [2.296, 0.194, 2.668], [1.643, 4.873, 2.502], [8.556, 3.982, 7.447]], "Mg": [[0.692, 1.232, 7.582], [10.783, 2.452, 1.717]], "O": [[6.288, 4.297, 6.646], [9.241, 4.465, 4.95], [6.565, 1.323, 3.206], [3.901, 1.3, 9.675], [3.976, 10.009, 10.927], [7.944, 5.933, 1.351], [3.486, 9.043, 2.625], [5.631, 7.041, 1.97], [9.696, 0.997, 2.372], [3.928, 9.269, 8.135], [4.83, 0.734, 7.036], [4.069, 1.646, 1.916], [4.227, 3.447, 3.905], [10.101, 2.158, 8.383], [1.887, 6.684, 0.967], [1.038, 0.779, 9.496], [10.982, 8.723, 8.037], [8.224, 1.848, 6.262], [3.69, 6.453, 3.842], [8.523, 10.691, 4.277], [3.704, 3.591, 6.503], [1.22, 2.366, 3.47], [1.76, 9.066, 10.05], [2.019, 4.676, 4.917], [8.948, 9.337, 1.507], [7.149, 0.623, 0.527], [0.848, 4.449, 0.105], [7.665, 3.314, 1.747], [1.073, 9.547, 1.491], [10.168, 7.234, 10.119], [10.117, 8.354, 5.452], [5.964, 6.82, 5.022], [9.151, 6.41, 7.05], [0.694, 6.079, 6.446], [5.178, 9.382, 5.278], [3.842, 7.212, 10.41], [3.537, 6.147, 6.61], [7.24, 1.82, 8.904], [0.623, 6.769, 3.82], [8.78, 6.843, 3.594], [6.946, 8.148, 10.879], [10.324, 0.15, 6.735], [1.527, 2.045, 0.697], [8.729, 10.553, 9.579], [1.209, 2.747, 6.492], [2.265, 8.711, 5.696], [1.869, 6.324, 8.646], [3.501, 4.399, 0.826], [3.236, 0.696, 4.811], [2.216, 3.567, 9.108], [0.551, 10.571, 4.406], [4.29, 5.149, 9.126], [9.726, 2.661, 11.017], [10.661, 4.684, 8.744], [5.983, 7.359, 8.289], [5.613, 3.072, 0.235], [7.367, 10.215, 7.28], [7.688, 4.371, 9.831], [6.471, 4.396, 3.73], [10.233, 4.315, 2.339], [1.957, 10.805, 7.294], [6.608, 9.33, 2.856]]}}, "run_times": ["melt and quench on the learned potential PET-MAD-S 1.6 (with VASP's single points, to correct its pressure), 6 runs (97 to 103 atoms): 7,594 to 10,497 s each on 4 vCPUs (AMD EPYC).", "r²SCAN+rVV10 relaxation in VASP, 6 runs (97 to 103 atoms): 631 to 6,796 s each on 16 vCPUs (AMD EPYC, Intel Xeon).", "r²SCAN response to a field in VASP, 4 runs (97 to 103 atoms): 2,618 to 6,656 s each on 16 vCPUs (AMD EPYC).", "r²SCAN+rVV10 force constants in VASP, 4 runs (97 to 103 atoms): 955 to 2,442 s each on 16 vCPUs (AMD EPYC, Intel Xeon).", "r²SCAN+rVV10 elastic constants in VASP, 6 runs (97 to 103 atoms): 2,150 to 5,168 s each on 16 vCPUs (AMD EPYC).", "HSE06 levels in VASP, 4 runs (97 to 103 atoms): 310 to 640 s each on 16 vCPUs (AMD EPYC, Intel Xeon).", "r²SCAN optical spectrum in VASP, 4 runs (97 to 103 atoms): 792 to 1,689 s each on 16 vCPUs (AMD EPYC, Intel Xeon)."]}